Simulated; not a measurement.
{"material": "amorphous SiO₂/largely crystalline HfO₂ with an oxide layer of 75% Eu and 25% Ga", "family": "dipole layers between amorphous silica and largely crystalline hafnia", "design": {"dopant": "Ga", "codopant": "Eu", "share": 75}, "added_cations_1e14_per_cm2": {"Eu": 5.44, "Ga": 1.81}, "method": "Learned potentials made this structure. NEP89 quenched the two films, and PET-MAD relaxed them, and then, with every mass set to 25 u, melted the middle of the stack at 5000 K, held it at 3200 K for 4.5 ps, cooled it to 1400 K in 9 ps and then to 100 K, and relaxed it. r²SCAN in VASP at 420 eV (PAW, Γ point, dipole correction) then relaxed it for up to 12 steps, towards 0.12 eV/Å. Atoms tagged 0 stayed where the potentials put them, and those tagged 2 moved as one body. A threshold shift is the vacuum step of a blank, which is the same stack with a layer of HfO₂, less this stack's. The learned potential is poor for open 4f shells, so it melted Y in place of Eu, and only the DFT relaxation tells the two apart. There Eu is trivalent, with its 4f electrons held in the core, so their levels are left out of the gap. Our DFT code has no PAW file of Eu, Gd or Yb with 4f in the core, so VASP calculated these cells. The undoped ones are our DFT code's.", "check_against_measurements": "This method missed its check: for six elements, differences between mean shifts were 0.32 V off, where 0.25 was allowed and predicting no change gives 0.44. That supports a large change's direction, and not its size. The other quantities are unchecked. No measured shift was compared for Eu. No measured shift was compared for Ga.", "limits": "There is no silicon channel, gate metal or fixed charge, and the layer was put at the interface by hand. The potentials have no explicit long-range electrostatics. PET-MAD's energies favour large dipoles more than r²SCAN's do, so it probably exaggerates differences between layers. The slab's free faces can set its gap. The melt's height is fixed by an assumed volume for each oxide, which the added thickness mostly repeats.", "note": "This is one small glass. Its step scatters from glass to glass by 0.6 to 1.2 V, depending on the layer, so only the mean of many is a prediction. A state's shares are of its weight inside VASP's PAW spheres, and another division would give other shares.", "zero_of_the_shifts": "The blank only adds HfO₂ to HfO₂, which should shift nothing, yet its vacuum step lies 0.26 ± 0.05 V from that of the stack with no layer, for an unknown cause. So the zero of these shifts is unsure by about that much, and those from the blank were mostly more negative than the measured ones.", "threshold_shift_of_all_cells_V": {"mean": -0.338, "standard_error": 0.074, "cells": 128, "mean_from_the_stack_with_no_layer": -0.073}, "r2SCAN": {"vacuum_step_hafnia_less_silica_eV": -0.474, "slab_gap_eV": 3.519, "highest_filled_state_shares": {"O": 0.92, "Si": 0.0, "Hf": 0.04, "Eu": 0.04, "Ga": 0.0}, "lowest_empty_state_shares": {"O": 0.53, "Si": 0.46, "Hf": 0.0, "Eu": 0.0, "Ga": 0.0}, "threshold_shift_V": -1.453, "largest_force_left_eV_per_angstrom": 0.093, "dopants": {"Eu": {"effective_coordination_number": 5.75, "oxygen_bond_angstrom": 2.318, "share_of_its_oxygens_on_Si": 0.46, "share_of_its_oxygens_on_Hf": 0.5}, "Ga": {"effective_coordination_number": 3.84, "oxygen_bond_angstrom": 1.877, "share_of_its_oxygens_on_Si": 0.5, "share_of_its_oxygens_on_Hf": 0.25}}, "Si_O_Si_bridges": 41, "oxygens_on_one_Si": 13, "O_O_bonds": 0}, "structure_from_the_learned_potentials": {"cell_angstrom": [10.5, 10.5, 29.0], "elements": "O O O O Si O O Si Si Si O O Si O O O O Si Si O O O O O Si Si O Si O O O O O Si Si Si O Si Si Si Si O O O O O O Si O O O O O O O O O O Si Si Si O O Si O O Si O O O Si O O O O O Hf O O Hf O O O O Hf O O O O O O O Hf O Hf O Hf O O Hf O O Hf Hf Hf Hf O Hf Hf O O Hf O O Hf O O O O O O Hf Hf O Hf O O O O O Hf Hf Hf O O Hf O Hf O O Hf O O O O O Eu Ga O O O Eu O Ga Eu Eu O Eu Eu O O O O O", "tags": "10110100000110001001000101100101011111111000110110010101111011101001000121111222212212211111221112221112111221121212212121112112121222221221122211111111111111111111", "positions_angstrom": [[2.628, 7.24, 9.818], [8.428, 9.501, 7.34], [1.344, 2.456, 9.449], [7.445, 4.254, 14.04], [6.46, 1.243, 5.863], [8.642, 8.494, 12.202], [7.334, 5.438, 5.58], [0.918, 10.482, 6.377], [5.293, 10.36, 8.108], [8.407, 6.592, 6.039], [3.147, 2.494, 5.946], [0.272, 7.967, 16.274], [7.899, 9.254, 10.955], [2.041, 4.934, 5.916], [6.105, 4.55, 7.83], [6.341, 0.931, 7.456], [5.007, 10.214, 9.679], [0.314, 2.493, 8.19], [7.405, 8.448, 8.035], [1.066, 0.01, 10.131], [0.814, 1.424, 7.1], [8.409, 8.034, 5.208], [5.873, 8.886, 7.647], [4.637, 5.464, 9.783], [0.693, 5.272, 6.784], [4.995, 9.418, 11.137], [3.94, 9.93, 12.164], [3.574, 0.929, 5.991], [9.287, 2.164, 8.583], [5.146, 2.912, 9.887], [3.861, 0.274, 7.467], [5.03, 4.966, 13.891], [2.281, 0.068, 5.479], [0.643, 9.4, 9.145], [7.939, 7.682, 13.515], [1.317, 5.75, 11.959], [6.817, 6.686, 12.903], [1.148, 6.673, 9.509], [8.824, 1.618, 10.124], [6.439, 5.14, 13.083], [9.68, 0.892, 15.237], [7.872, 6.982, 7.531], [10.147, 10.115, 5.429], [5.003, 0.852, 5.193], [8.111, 0.844, 15.711], [0.138, 7.99, 9.612], [0.218, 3.897, 7.449], [6.076, 2.874, 11.265], [2.208, 9.284, 14.611], [9.927, 5.966, 6.013], [1.153, 6.205, 8.012], [4.827, 7.777, 10.99], [7.592, 0.254, 5.203], [7.31, 8.635, 14.639], [3.555, 4.084, 7.957], [7.458, 2.216, 10.665], [5.472, 2.206, 12.585], [8.249, 6.167, 18.021], [1.096, 1.588, 10.83], [6.264, 4.364, 6.198], [3.856, 6.549, 10.652], [8.754, 10.463, 10.208], [0.774, 5.422, 10.434], [4.898, 4.13, 8.87], [10.033, 1.951, 11.153], [6.743, 2.852, 5.748], [3.355, 4.049, 6.331], [10.206, 2.412, 14.936], [0.94, 9.397, 7.581], [4.732, 4.597, 5.643], [8.635, 9.6, 5.73], [7.579, 8.348, 9.641], [4.614, 9.631, 21.991], [0.369, 6.196, 18.473], [0.539, 3.04, 18.444], [3.297, 4.17, 20.048], [9.653, 4.573, 18.252], [7.382, 0.884, 23.751], [2.085, 9.629, 21.785], [0.842, 2.631, 23.374], [7.382, 7.887, 23.763], [3.374, 8.119, 20.014], [7.382, 4.38, 23.757], [4.939, 4.385, 23.8], [4.357, 4.293, 18.254], [4.939, 7.879, 23.802], [4.618, 2.633, 21.986], [8.621, 7.874, 20.04], [8.507, 0.894, 20.165], [5.445, 3.118, 16.991], [2.788, 4.782, 17.084], [3.28, 9.891, 18.056], [6.087, 2.632, 23.38], [9.861, 9.63, 21.994], [1.567, 6.269, 16.579], [6.053, 4.259, 19.605], [7.213, 2.64, 19.696], [4.94, 0.884, 23.802], [7.334, 6.14, 21.802], [6.086, 9.631, 23.383], [0.745, 9.067, 18.546], [0.136, 0.581, 16.657], [9.766, 1.027, 18.471], [0.837, 6.132, 23.376], [2.094, 2.542, 19.725], [2.156, 9.75, 19.768], [0.76, 0.87, 19.758], [3.499, 7.881, 22.271], [6.082, 6.132, 23.383], [8.59, 4.455, 20.09], [0.989, 7.279, 12.164], [8.746, 7.883, 22.284], [3.23, 3.114, 14.544], [7.332, 9.633, 21.798], [6.978, 6.158, 19.61], [4.616, 6.133, 21.983], [10.195, 4.385, 23.804], [2.933, 7.698, 17.0], [2.136, 7.884, 23.749], [6.115, 0.992, 19.236], [9.862, 6.135, 21.99], [9.675, 7.854, 18.243], [7.183, 9.735, 19.538], [3.284, 0.914, 20.217], [3.502, 4.382, 22.268], [5.953, 9.432, 17.417], [3.173, 2.458, 18.067], [2.089, 2.634, 21.785], [6.085, 8.044, 19.715], [2.136, 4.378, 23.742], [4.491, 8.083, 18.303], [3.504, 0.882, 22.268], [8.75, 4.384, 22.283], [10.196, 0.883, 23.803], [9.865, 2.635, 21.99], [0.841, 9.629, 23.375], [2.082, 6.057, 14.689], [8.753, 0.883, 22.28], [2.136, 0.879, 23.739], [9.17, 6.773, 14.07], [1.847, 9.561, 16.51], [2.086, 6.138, 21.789], [10.193, 7.88, 23.807], [7.338, 2.637, 21.796], [8.517, 2.661, 18.146], [10.461, 4.755, 16.323], [9.658, 4.511, 14.293], [6.786, 10.023, 15.658], [5.364, 0.679, 15.228], [8.643, 9.745, 18.147], [5.207, 6.189, 18.231], [5.705, 2.865, 14.769], [10.056, 10.295, 14.162], [3.167, 4.834, 13.859], [3.239, 0.695, 13.683], [1.732, 2.814, 16.264], [3.05, 5.689, 11.908], [4.67, 0.981, 17.374], [0.383, 8.326, 13.885], [0.853, 4.573, 12.922], [6.523, 9.719, 11.635], [2.038, 1.597, 12.063], [2.7, 0.877, 15.99], [6.429, 4.442, 11.618]]}, "structure_after_r2SCAN": {"cell_angstrom": [10.5, 10.5, 29.0], "elements": "O O O O Si O O Si Si Si O O Si O O O O Si Si O O O O O Si Si O Si O O O O O Si Si Si O Si Si Si Si O O O O O O Si O O O O O O O O O O Si Si Si O O Si O O Si O O O Si O O O O O Hf O O Hf O O O O Hf O O O O O O O Hf O Hf O Hf O O Hf O O Hf Hf Hf Hf O Hf Hf O O Hf O O Hf O O O O O O Hf Hf O Hf O O O O O Hf Hf Hf O O Hf O Hf O O Hf O O O O O Eu Ga O O O Eu O Ga Eu Eu O Eu Eu O O O O O", "tags": "10110100000110001001000101100101011111111000110110010101111011101001000121111222212212211111221112221112111221121212212121112112121222221221122211111111111111111111", "positions_angstrom": [[2.754, 7.308, 9.699], [8.428, 9.501, 7.34], [1.369, 2.504, 9.417], [7.77, 4.506, 13.847], [6.46, 1.243, 5.863], [8.95, 8.736, 12.116], [7.334, 5.438, 5.58], [0.918, 10.482, 6.377], [5.293, 10.36, 8.108], [8.407, 6.592, 6.039], [3.147, 2.494, 5.946], [0.759, 8.366, 16.296], [8.069, 9.301, 10.88], [2.041, 4.934, 5.916], [6.105, 4.55, 7.83], [6.341, 0.931, 7.456], [5.086, 10.291, 9.681], [0.314, 2.493, 8.19], [7.405, 8.448, 8.035], [1.189, 0.054, 10.107], [0.814, 1.424, 7.1], [8.409, 8.034, 5.208], [5.873, 8.886, 7.647], [4.706, 5.496, 9.742], [0.693, 5.272, 6.784], [5.161, 9.485, 11.118], [4.137, 9.992, 12.174], [3.574, 0.929, 5.991], [9.287, 2.164, 8.583], [5.215, 2.945, 9.894], [3.861, 0.274, 7.467], [5.392, 5.382, 13.696], [2.281, 0.068, 5.479], [0.606, 9.473, 9.153], [8.285, 7.935, 13.436], [1.533, 5.917, 11.947], [7.291, 6.888, 12.66], [1.248, 6.74, 9.484], [8.91, 1.62, 10.112], [6.785, 5.386, 12.863], [10.141, 1.189, 15.222], [7.872, 6.982, 7.531], [10.147, 10.115, 5.429], [5.003, 0.852, 5.193], [8.584, 1.09, 15.702], [0.209, 8.025, 9.618], [0.218, 3.897, 7.449], [6.209, 2.959, 11.217], [2.682, 9.63, 14.622], [9.927, 5.966, 6.013], [1.153, 6.205, 8.012], [4.992, 7.859, 10.887], [7.592, 0.254, 5.203], [7.546, 8.904, 14.476], [3.555, 4.084, 7.957], [7.527, 2.158, 10.667], [5.572, 2.36, 12.552], [8.824, 6.633, 18.009], [1.198, 1.63, 10.801], [6.264, 4.364, 6.198], [3.992, 6.662, 10.551], [8.93, 10.455, 10.042], [0.954, 5.502, 10.466], [4.898, 4.13, 8.87], [10.119, 1.934, 11.148], [6.743, 2.852, 5.748], [3.355, 4.049, 6.331], [10.604, 2.73, 14.96], [0.94, 9.397, 7.581], [4.732, 4.597, 5.643], [8.635, 9.6, 5.73], [7.658, 8.354, 9.628], [5.232, 10.121, 21.916], [0.941, 6.625, 18.439], [1.088, 3.515, 18.461], [3.893, 4.634, 19.98], [10.216, 5.03, 18.242], [8.001, 1.375, 23.676], [2.703, 10.12, 21.71], [1.461, 3.122, 23.298], [8.001, 8.377, 23.687], [3.995, 8.596, 19.976], [8.0, 4.87, 23.682], [5.557, 4.876, 23.724], [4.913, 4.76, 18.201], [5.557, 8.37, 23.727], [5.236, 3.124, 21.911], [9.202, 8.355, 20.018], [9.134, 1.391, 20.112], [5.993, 3.588, 16.948], [3.368, 5.251, 16.993], [3.832, 10.293, 17.998], [6.706, 3.122, 23.304], [10.479, 10.121, 21.919], [2.096, 6.689, 16.574], [6.64, 4.71, 19.518], [7.8, 3.103, 19.64], [5.559, 1.374, 23.727], [7.952, 6.63, 21.726], [6.704, 10.121, 23.308], [1.344, 9.446, 18.554], [0.629, 0.911, 16.626], [10.327, 1.493, 18.433], [1.456, 6.622, 23.3], [2.681, 3.002, 19.671], [2.762, 10.208, 19.712], [1.387, 1.312, 19.623], [4.118, 8.372, 22.195], [6.7, 6.623, 23.308], [9.162, 4.905, 20.045], [1.201, 7.45, 12.082], [9.365, 8.374, 22.209], [3.646, 3.559, 14.486], [7.95, 10.123, 21.722], [7.538, 6.614, 19.564], [5.235, 6.624, 21.908], [10.813, 4.876, 23.729], [3.457, 8.103, 16.97], [2.754, 8.375, 23.674], [6.756, 1.413, 19.211], [10.481, 6.625, 21.914], [10.26, 8.306, 18.218], [7.803, 10.157, 19.56], [3.889, 1.388, 20.141], [4.121, 4.873, 22.192], [6.463, 9.783, 17.308], [3.713, 2.937, 18.001], [2.707, 3.124, 21.71], [6.677, 8.496, 19.634], [2.754, 4.869, 23.667], [5.053, 8.506, 18.238], [4.123, 1.372, 22.193], [9.369, 4.874, 22.207], [10.814, 1.373, 23.727], [10.483, 3.126, 21.915], [1.459, 10.12, 23.3], [2.466, 6.526, 14.629], [9.371, 1.373, 22.204], [2.754, 1.37, 23.664], [9.502, 7.105, 14.108], [2.367, 9.971, 16.496], [2.705, 6.628, 21.714], [10.812, 8.37, 23.731], [7.956, 3.128, 21.721], [9.085, 3.122, 18.079], [10.977, 5.154, 16.323], [9.968, 4.822, 14.358], [7.221, 10.325, 15.561], [5.847, 1.049, 15.174], [9.234, 10.184, 18.156], [5.772, 6.632, 18.179], [6.029, 3.261, 14.724], [10.506, 10.613, 14.118], [3.533, 5.279, 13.798], [3.642, 1.037, 13.576], [2.199, 3.237, 16.22], [3.254, 5.877, 11.866], [5.252, 1.4, 17.378], [0.86, 8.601, 13.882], [1.183, 4.794, 13.008], [6.706, 9.795, 11.564], [2.212, 1.735, 11.974], [3.188, 1.266, 15.955], [6.662, 4.527, 11.482]]}, "run_times": ["melt and quench of 2 cells with the learned potential PET-MAD, 64 runs (164 atoms): 2,820 to 4,438 s each on 4 vCPUs (AMD EPYC, Intel Xeon).", "r²SCAN relaxation in VASP, 128 runs (164 atoms): 998 to 4,667 s each on 16 vCPUs (AMD EPYC, Intel Xeon).", "HSE06 single point in VASP, 4 runs (164 atoms): 1,735 to 1,908 s each on 16 vCPUs (AMD EPYC, Intel Xeon)."]}